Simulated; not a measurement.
{"formula": "CsNiF3", "space_group": "R-3m", "property": "relaxed structure and formation energy", "method": {"name": "r²SCAN+U (U = 2.4 eV on Ni)", "program": "dft", "known_error": "On oxides and halides with a U in our tests, it missed measured formation enthalpies by 0.03 eV per atom and volumes by 1% on average. Its competing phases and elements may have used any of our builds. Put on one zero, their energies agreed within 0.13 meV per atom in nine of ten, but about one magnetic run in fifty ended in another state."}, "notes": ["A learned potential took the relaxation's first steps, and DFT finished it. No distortion of lower symmetry was looked for, except any that an order of spins or orbitals brings, so the crystal may be unstable against one.", "The hull is built from a list of measured and predicted phases of these elements, in the same method. Most of those were relaxed by a learned potential and then loosely by DFT, which in a few left the potential's cell as it was.", "The energies of the metals with a U, and of O₂, F₂ and Cl₂, each have a shift that is fitted to measured formation enthalpies.", "In our tests on fluorides of Cr and Co, the method favoured the metal's higher valence by about 0.2 eV per metal atom, which bears on the energy above the hull.", "A label such as Cs1 counts that element's sites, in the structure's order.", "The formation energy is relative to bcc Cs, Ni's fitted energy and F₂'s fitted energy.", "Its gap is called direct or indirect in the zone of the magnetic cell, which is twice as large as the crystal's primitive cell and folds its bands.", "In our tests on five chlorides and bromides, the gap in r²SCAN with a U was up to 1.5 eV too narrow. We have tested no fluoride, whose gap may be several eV too narrow.", "r²SCAN+U can choose the wrong magnetic order, or give one to a crystal that really has none."], "values": {"formation_energy_eV_per_atom": -2.626, "energy_above_hull_meV_per_atom": 0, "band_gap_eV": 4.97, "gap_is_direct": false, "least_direct_gap_eV": 5.0, "density_g_per_cm3": 5.09, "volume_Å3_per_atom": 16.22, "magnetic_order": "antiferromagnetic", "kind_of_order_is_decided_in_this_method": true, "net_moment_μB_per_formula_unit": 0.0, "dimensions_of_bonding": 3, "is_polar": false, "nearest_neighbours_Å": {"Ni–F": 2.01, "Cs–F": 3.07}, "neighbours": {"Cs1": "12 F (6 at 3.07 and 6 at 3.14 Å) [CsF₁₂ cuboctahedron]", "Cs2": "12 F (6 at 3.10, 3 at 3.15 and 3 at 3.19 Å) [CsF₁₂ anticuboctahedron]", "Ni1": "6 F at 2.01 Å [NiF₆ octahedron, angles 81 to 99°]", "Ni2": "6 F (3 at 2.04 and 3 at 2.05 Å) [NiF₆ octahedron, angles 80 to 97°]", "F1": "2 Ni at 2.05 Å (180° apart) and 4 Cs (2 at 3.07 and 2 at 3.19 Å)", "F2": "2 Ni at 2.01 and 2.04 Å (83° apart) and 4 Cs (2 at 3.10, 1 at 3.14 and 1 at 3.15 Å)"}, "shortest_distances_of_other_pairs_Å": {"Ni–Ni": 2.69, "Cs–Ni": 3.67}, "lowest_mixture_of_other_formulas": [{"formula": "Cs4Ni3F10", "space_group": "Cmce", "share_of_atoms": 0.85, "formation_energy_eV_per_atom": -2.671, "structure_is_from": "the Materials Project"}, {"formula": "NiF2", "space_group": "P4_2/mnm", "share_of_atoms": 0.15, "formation_energy_eV_per_atom": -2.309, "structure_is_from": "the Materials Project"}], "energy_above_that_mixture_meV_per_atom": -10}, "measured": ["Measured on CsNiF3 (phase not stated): saturation moment per atom 0.12 μB (4.2 K, not the form ordering near 2.7 K).", "Measured on CsNiF3 (P63/mmc): volume 17.60 Å³/atom (diffraction)."], "structure": {"cell": {"a": 6.149, "c": 22.292}, "sites": [["Cs", "3a", 0, 0, 0], ["Cs", "6c", 0, 0, 0.2147], ["Ni", "3b", 0, 0, 0.5], ["Ni", "6c", 0, 0, 0.3793], ["F", "9e", 0.5, 0, 0], ["F", "18h", 0.1421, 0.8579, 0.5595]], "relaxed_in": "r²SCAN+U (U = 2.4 eV on Ni)", "before_relaxation": {"source": "a calculated one from the Materials Project", "space_group": "R-3m", "cell": {"a": 6.227, "c": 22.609}, "sites": [["Cs", "3a", 0, 0, 0], ["Cs", "6c", 0, 0, 0.2146], ["Ni", "3b", 0, 0, 0.5], ["Ni", "6c", 0, 0, 0.3795], ["F", "9e", 0.5, 0, 0], ["F", "18h", 0.1418, 0.8582, 0.5593]]}}, "notes_on_the_results": {"notes": ["Through its 6 F, Ni1 shares faces with 2 Ni. Through its 6 F, Ni2 shares a face with 1 Ni, and corners with 3 Ni (Ni–F–Ni 180°). That count leaves out Cs.", "Another structure of this formula, one from the Materials Project in space group P6_3/mmc, lies 8 meV per atom above the crystal.", "The relaxed crystal is itself among the listed phases, one from the Materials Project, and the Materials Project or the COD lists a sample in its space group.", "Occupations of the d shells' natural orbitals, out of 1 for each spin, with U = 2.4 eV on Ni: Ni1, majority 1.00 × 5 and minority 1.00 × 3, 0.11 × 2; Ni2, majority 1.00 × 5 and minority 1.00 × 3, 0.10 × 2."]}, "run_times": {"relaxation_and_ground_state": ["r²SCAN+U single point, 12 runs (spin-polarised): from 5 s (15 atoms, 25 k-points, light settings) to 20 s (30 atoms, 16 k-points, light settings) on 4 vCPUs (AMD EPYC), summing to 2.1 min.", "r²SCAN+U single point, 5 runs (spin-polarised): from 7 s (30 atoms, 18 k-points, light settings) to 13 s (15 atoms, 196 k-points) on 16 vCPUs (AMD EPYC), summing to 54 s.", "r²SCAN+U relaxation (15 atoms, 49 k-points, spin-polarised, 5 steps): 8 s on 16 vCPUs (AMD EPYC).", "r²SCAN+U single point (15 atoms, 25 k-points, light settings): 7 s on 4 vCPUs (AMD EPYC).", "r²SCAN+U single point with band energies, 2 runs (30 atoms, 98 k-points, spin-polarised): 32 s (bands at 44 k-points) and 33 s (bands at 35 k-points) on 16 vCPUs (AMD EPYC).", "Together these used 43 vCPU-minutes."]}}